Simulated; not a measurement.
{"formula": "AgReO4", "space_group": "Pmn2_1", "property": "spin–orbit splittings at the band edges", "method": {"name": "r²SCAN with spin–orbit coupling", "program": "dft", "known_error": "In our tests on 11 semiconductors with no atom heavier than tellurium, r²SCAN's split-off energies were typically 5% under the measured ones (in Carrier and Wei, arXiv:cond-mat/0403409), while its gaps are usually too narrow, and its spin splittings have had only one test against measurement (Sakano et al., arXiv:1205.3005)."}, "notes": ["The bands, and so the gap, were made self-consistent with spin–orbit coupling, with no atom moved.", "Coordinates of k are in the reciprocal axes of the conventional cell.", "The remaining notes are on the crystal's structure and ground state.", "r²SCAN puts Cu's and Ag's filled d levels too high, so such a compound's gap is typically 0.8 to 1.5 eV too narrow, and can close.", "With spin–orbit coupling a gap in r²SCAN is usually too narrow, so it needn't be nearer the real one than the gap without."], "caution": "The crystal's structure or ground state is in some doubt; see the notes after the results.", "values": {"r²SCAN_gap_without_the_coupling_eV": 2.73, "r²SCAN_gap_with_the_coupling_eV": 2.61, "valence_top_at": "zone-boundary point k = (0, 0.5, 0)", "conduction_bottom_at": "zone-boundary point k = (0.5, 0.5, 0.5)", "valence_spin_splitting_meV": 0, "valence_spin_splitting_coefficient_α_eV_Å": 0.08, "conduction_spin_splitting_meV": 0, "conduction_spin_splitting_coefficient_α_eV_Å": 0.08}, "structure": {"cell": {"a": 7.112, "b": 5.224, "c": 5.051}, "sites": [["Ag", "2a", 0, 0.1028, 0], ["Re", "2a", 0, 0.6376, 0.5006], ["O", "2a", 0, 0.3177, 0.4123], ["O", "2a", 0, 0.6656, 0.8428], ["O", "4b", 0.1989, 0.7869, 0.3752]], "relaxed_in": "r²SCAN", "starting_structure": "a calculated one from the Alexandria database"}, "ground_state": {"method": "r²SCAN", "program": "dft", "energy_above_hull_meV_per_atom": 31, "magnetic_order": "none"}, "notes_on_the_results": {"notes": ["Without the coupling, neither edge is a threefold level that lies clear of the other bands, so no split-off energy is given.", "Spins at the valence edge: the band's two branches lie within 1 meV of each other. Near the zone-boundary point k = (0, 0.5, 0) they part by 2αk, with a linear coefficient α of 0.08 eV Å across [0 0 1] and next to nothing along it. The spins circle round the point at right angles to k, in Rashba's pattern. Their component along any one axis makes up at most 51% of their squared length, with each direction of k weighted by its splitting squared. Rashba's pattern makes up 100% of the spins' squared length, with the same weights.", "Spins at the conduction edge: the band's two branches lie within 1 meV of each other. Near the zone-boundary point k = (0.5, 0.5, 0.5) they part by 2αk, with a linear coefficient α of 0.08 eV Å along [0 0 1] and next to nothing across it. The two branches carry next to no spin.", "The remaining notes are on the crystal's structure and ground state.", "The crystal lies 31 meV per atom above another structure of this formula, a measured one (COD 2008824) in space group I4_1/a."]}, "run_times": {"this_property": ["r²SCAN+SOC single point with band energies (12 atoms, 72 k-points, with a search for the band edges over many further k-points): 65 s on 16 vCPUs (Intel Xeon)."]}}